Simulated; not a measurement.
{"formula": "MnMoO4", "space_group": "C2/m", "property": "lattice thermal conductivity", "of": {"temperature_K": 300}, "method": {"name": "harmonic phonons by finite displacements in r²SCAN+U", "program": "Our DFT code for the forces and phonopy 4.13 for the interpolation, with our own scripts for the force constants and sums", "known_error": "In our tests of r²SCAN, 11 of 136 crystals with a measured structure had an imaginary mode, and in 7 crystals whose lowest mode was at 20i to 73i cm⁻¹, VASP's lay within 9 cm⁻¹ of it."}, "notes": ["Wavevectors q are in the reciprocal axes of the conventional cell.", "The remaining notes are on the crystal's structure and ground state.", "A real form can lie above another if it is made at high pressure or temperature. DFT can also misrank two forms, as r²SCAN puts rutile above anatase, and hcp Co above bcc.", "In our tests on oxides of divalent Mn or Ni, the gap in r²SCAN with a U was mostly too narrow, by up to 1.8 eV.", "r²SCAN+U can choose the wrong magnetic order, or give one to a crystal that really has none."], "caution": "Some of these results are doubtful; see the notes after them.", "values": {"conductivity_W_per_m_K": null}, "structure": {"cell": {"a": 10.531, "b": 9.528, "c": 7.174, "beta": 106.48}, "sites": [["Mn", "4g", 0, 0.1835, 0], ["Mn", "4i", 0.2058, 0, 0.3628], ["Mo", "4h", 0, 0.2501, 0.5], ["Mo", "4i", 0.2696, 0, 0.9057], ["O", "4i", 0.1424, 0, 0.0367], ["O", "4i", 0.1995, 0, 0.652], ["O", "8j", 0.0419, 0.1531, 0.3094], ["O", "8j", 0.1361, 0.348, 0.03], ["O", "8j", 0.1378, 0.3539, 0.6073]], "relaxed_in": "r²SCAN+U (U = 1.7 eV on Mn and 2.7 eV on Mo)", "starting_structure": "a measured one from the Crystallography Open Database"}, "ground_state": {"method": "r²SCAN+U", "program": "our DFT code", "energy_above_hull_meV_per_atom": 17, "magnetic_order": "antiferromagnetic"}, "notes_on_the_results": {"notes": ["No conductivity was calculated, since the Boltzmann equation needs every phonon to be real.", "There are imaginary modes at 2 of the 6 wavevectors that were calculated. The lowest calculated mode is 39i cm⁻¹ at q = (1, 0, 1/2). It has 93% of its kinetic energy on O. O moves furthest. So the crystal would distort at 0 K, unless zero-point motion prevents it. Heat can make such a structure stable, which harmonic phonons can't show.", "The remaining notes are on the crystal's structure and ground state.", "The crystal lies 17 meV per atom above another structure of this formula, one from the Materials Project in space group P2/c."]}, "run_times": {"this_property": ["Our DFT code, r²SCAN+U single point, 121 runs (spin-polarised): from 42 s (48 atoms, 32 k-points) to 14 min (96 atoms, 16 k-points) on 16 vCPUs, summing to 5.4 h.", "Our DFT code, r²SCAN+U single point, 34 runs (spin-polarised): from 5 s (48 atoms, 32 k-points) to 7 s (96 atoms, 16 k-points) on one H100 GPU, summing to 3.4 min.", "Our DFT code, r²SCAN+U single point, 22 runs (48 atoms, 32 k-points, spin-polarised): 2.4 to 13 min each on 4 vCPUs, summing to 97 min.", "Our DFT code, PBEsol+U single point, 2 runs (48 atoms, spin-polarised): 30 s (18 k-points) and 68 s (60 k-points) on 4 vCPUs.", "Our DFT code, PBEsol+U relaxation (48 atoms, 18 k-points, spin-polarised, 4 steps): 5 s on one H100 GPU.", "Our DFT code, PBEsol+U single point with band energies, 2 runs (48 atoms, 60 k-points, spin-polarised): 66 s (bands at 21 k-points) and 97 s (bands at 51 k-points) on 16 vCPUs.", "Our DFT code, PBEsol+U DFPT permittivity and Born charges with their ground state (48 atoms, 24 k-points, 64-point k-mesh for the field's response in a reduced basis, spin-polarised): 12 min on one H100 GPU.", "phonopy, phonon spectrum and thermal properties from given force constants (24 atoms): 8 s on 4 vCPUs (AMD EPYC).", "phonopy, phonon density of states from given force constants (24 atoms): 5 s on 4 vCPUs (AMD EPYC).", "Together these used 93 vCPU-hours and 15 min of an H100."]}}